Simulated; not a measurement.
{"formula": "Sb2Te3", "space_group": "R-3m", "property": "point defect", "of": {"defect": "interstitial Te"}, "method": {"name": "HSE06 supercell at one k-point, with the atoms relaxed from where r²SCAN+rVV10 left them after a search in PBEsol, and corrected for its size, with r²SCAN+rVV10's changes of energy in a larger supercell of 95 atoms", "program": "VASP 6.6.1, with our DFT code for the band gap and the permittivities, and pydefect 0.10.1 for the correction", "known_error": "This sort of defect wasn't checked systematically, but donors' levels deeper than 0.1 eV were 0.3 eV from measured ones on average, and anion vacancies' 0.5 eV; those tests had no larger supercell and no relaxation in the hybrid."}, "notes": ["Only its likeliest places were calculated, so a lower one may have been missed. Only the nearest neighbours are listed, so longer bonds may be left out.", "The remaining notes are on the crystal's structure and ground state.", "The ground state's two gaps alone don't show whether spin–orbit coupling has inverted the bands.", "Without spin–orbit coupling, a narrow gap in r²SCAN+rVV10 of a compound of Sb, Te, Hg or Tl can be too wide as well as too narrow.", "With spin–orbit coupling a gap in r²SCAN+rVV10 is usually too narrow, unless the bands are inverted, so it needn't be nearer the real one than the gap without."], "caution": "Some of these results are doubtful; see the notes after them.", "values": {"host_band_gap_eV": 0.45, "stable_charges": [0], "transition_levels": []}, "structure": {"cell": {"a": 4.284, "c": 30.999}, "sites": [["Sb", "6c", 0, 0, 0.3971], ["Te", "3a", 0, 0, 0], ["Te", "6c", 0, 0, 0.2148]], "relaxed_in": "r²SCAN+rVV10", "starting_structure": "a measured one from the Crystallography Open Database"}, "ground_state": {"method": "r²SCAN+rVV10", "program": "our DFT code", "energy_above_hull_meV_per_atom": 0, "magnetic_order": "none"}, "notes_on_the_results": {"notes": ["Charges from +2 to −2 were calculated, in a supercell of 50 atoms whose images lie 11.3 Å apart. There, at one mean-value k-point, away from Γ, VASP relaxed 25 defect structures with PBEsol, and then, with r²SCAN+rVV10, the best at each charge that the defect held. A relaxation stops, often at its first step in the second functional, once it is predicted to gain under 4 meV more in the first or 8 meV in the second, and that gain is counted. One that runs out of steps may have up to 50 meV left. The size correction (after Kumagai and Oba) uses a static permittivity of 26 to over 200 by axis, from our DFT code's perturbation theory with r²SCAN. That functional gives this crystal a direct gap of only 0.31 eV, so the permittivity is a rough one, from a coarse k-mesh that avoids the points of high symmetry.", "VASP then relaxed the perfect cell and four of the defect's structures in HSE06, on the same lattice but without dispersion forces. The perfect cell's atoms moved by up to 0.06 Å, which gained 0.09 eV, and the defect's structures were given the same moves beforehand. The valence-band top is the perfect cell's highest level, moved by r²SCAN's step from its k-point to the true top. The gap of 0.45 eV is HSE06's by our DFT code on r²SCAN's structure, plus the 0.01 eV by which relaxing widened it at the cell's k-point. These values leave out spin–orbit coupling, which narrows the ground state's gap by 0.20 eV.", "With r²SCAN+rVV10, VASP also relaxed the states that are stable or nearly so in a larger supercell, of 95 atoms whose images lie 14.9 Å apart, and corrected them likewise. That changed their energies by +0.01 eV at +2, −0.19 eV at +1, −0.21 eV at 0 and 0.00 eV at −2. HSE06 wasn't run in that cell, and its energies at those charges are given the same changes.", "The defect is neutral at every Fermi level, with no level found in the gap. No positive state was found to be stable in the gap (though the crossing (+1/0) lies only 0.05 eV inside the valence band). No negative state was found to be stable in the gap (though the crossing (0/−2) lies only 0.25 eV inside the conduction band).", "Counting from the valence-band top, the study from r²SCAN+rVV10's energies, in HSE06's gap of 0.44 eV on r²SCAN's structure, has no level in the gap.", "At a charge of 0, it has 1 Te at 2.70 Å and 2 Sb at 2.90 to 3.01 Å, and one Te atom has moved 1.6 Å away from it.", "At a charge of +2 it can rearrange, but the best such structure that was found misses being stable by 0.22 eV where it comes nearest: it has 3 Te at 2.71 to 2.90 Å.", "The defect's own relaxation in HSE06 gained 0.06 eV at +2, 0.04 eV at +1, 0.04 eV at 0 and 0.13 eV at −2.", "Not every starting structure settled in the search for a distortion that traps a hole at a charge of −2, so a lower state at a charge of −1 may have been missed.", "The remaining notes are on the crystal's structure and ground state.", "Learned potentials relaxed some other structures of this formula and put them higher, and DFT didn't calculate them, so one may still be lower."]}, "run_times": {"this_property": ["Our DFT code, r²SCAN single point, 2 runs (5 atoms): 3 s (64 k-points) and 5 s (338 k-points) on 4 vCPUs (AMD EPYC 9R45).", "Our DFT code, r²SCAN single point with band energies (5 atoms, 169 k-points, bands at 88 k-points): 3 s on 16 vCPUs (Intel Xeon).", "Our DFT code, r²SCAN single point with band energies, 4 runs (5 atoms): from 3 s (121 k-points, bands at 4 k-points) to 5 s (169 k-points, bands at 23 k-points) on 4 vCPUs, summing to 16 s.", "Our DFT code, HSE06 single point with band energies (5 atoms, 100 k-points, bands at 8 k-points): 64 s on 16 vCPUs (AMD EPYC).", "Our DFT code, r²SCAN DFPT permittivity and Born charges with their ground state (5 atoms, 50 k-points): 73 s on 4 vCPUs (AMD EPYC).", "Our DFT code, r²SCAN DFPT Γ-point phonons with their ground state (5 atoms, 50 k-points): 2.5 min on 4 vCPUs (AMD EPYC).", "pydefect, finite-size charge corrections, 26 runs: 2 to 4 s each on 4 vCPUs, summing to 76 s.", "Its runs, timed or not, include those on the perfect crystal, and the semilocal search for the defect's structures."]}}